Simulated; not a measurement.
{"formula": "Bi2Te3", "space_group": "R-3m", "property": "a dopant's or impurity's charge states, levels and formation energy", "of": {"defect": "Ni on Bi's site"}, "series": ["Guests on Bi's site in Bi2Te3 (R-3m)", "Ni on Bi's site in different crystals"], "results": {"r²SCAN+rVV10": {"method": {"name": "r²SCAN+rVV10 supercell at one k-point, searched from several starting structures in PBEsol, corrected for its size, and set against HSE06's band edges, with the energies of the states that are stable or nearly so from a larger supercell of 95 atoms at four k-points", "program": "VASP 6.6.1 for the supercells and the alignment of the band edges, and our DFT code for the host's permittivities, gap in HSE06 and competing phases, with our own scripts for the search, the relaxations and the size correction", "known_error": "As it's run here, against 45 measured levels of 3d metals on a site (19 in Si or Ge), this method was 0.21 eV off on average, or 17% of the gap (101% at worst), and mostly too high, where guessing mid-gap is 24% off. Any that it didn't find in the gap (8) count as at its edge. That missed our pass mark, since it often mistook the change from one guest to another. As it's run here, 30 levels of 3d metals were 0.19 eV from measured ones on average, or 22% of their mean depth, and mostly too high. Any that it didn't find in the gap (1) count as at its edge. For impurities of all sorts it missed our pass mark in Ge, since it lacked over a fifth of the levels and it often mistook the change from one guest to another: 29 levels were 24% of the gap off on average, and mostly too high. The tests of the method as it's run here weren't blind: the calculation, and our rules for which values count, were refined after results on those cases had been seen, though nothing was fitted to them. With earlier builds and no larger supercell, a blind test passed our mark on 28 levels of Ti to Cu, nearly all in tetrahedral semiconductors, whose depths were 0.18 eV from measured ones on average (21% of the mean depth), though both in gaps of over 3.5 eV were 0.8 eV too high. Formation energies were checked only for 8 interstitial 3d metals in Si, and were 0.43 eV (16%) from measured ones on average, and mostly too low.", "formation_energies": "They are VASP's, all lowered by 0.03 eV, which is our DFT code's difference from it on single points at a charge of −1, each with its own elements. That is because VASP's PAW files here are lighter."}, "values": {"host_band_gap_in_HSE06_eV": 0.84, "stable_charges": [1, 0, -1], "transition_levels": [{"charges": "+1/0", "above_valence_band_eV": 0.04, "below_conduction_band_eV": 0.8}, {"charges": "0/-1", "above_valence_band_eV": 0.11, "below_conduction_band_eV": 0.73}], "formation_energy_with_fermi_level_at_valence_band_top_eV": {"+1": 1.33, "0": 1.37, "-1": 1.48, "-2": 2.39, "-3": 3.36}, "formation_energy_with_fermi_level_in_mid_gap_eV": 1.06, "growth_for_these_energies": {"favours_the_defect": "most", "chemical_potentials_from_elements_at_0_K_eV": {"Ni": -0.14, "Bi": -0.23}, "in_equilibrium_with": ["solid Ni₃Te₄ (structure by analogy)", "solid NiTe₂ from the Materials Project"]}, "unpaired_electrons": {"+1": 0, "0": 1, "-1": 2}}, "bader_charges": {"method": "Bader's partition of r²SCAN+rVV10's density in our DFT code, on VASP's structures and spins, in units of e. They are usually much smaller than formal charges.", "by_the_cell's_charge": {"+1": {"guest": 0.26, "atom_that_it_replaces": 0.75, "nearest_neighbours": [{"element": "Te", "count": 6, "mean_charge": -0.39, "in_the_perfect_crystal": -0.54}]}, "0": {"guest": 0.37, "atom_that_it_replaces": 0.75, "nearest_neighbours": [{"element": "Te", "count": 6, "mean_charge": -0.46, "in_the_perfect_crystal": -0.54}]}, "−1": {"guest": 0.5, "atom_that_it_replaces": 0.75, "nearest_neighbours": [{"element": "Te", "count": 6, "mean_charge": -0.54, "in_the_perfect_crystal": -0.54}]}}}, "second_code": {"method": "Our DFT code repeated the stable states in r²SCAN+rVV10 as single points on VASP's structures and spins, with its own PAW files and its own energies of the elements. It then searched each for a lower electronic state, with the spin free and the atoms held. The structures, the band edges, any change in a larger supercell and any hydrogen-like estimate are taken from the first calculation, so those aren't checked.", "levels_above_valence_band": {"(+1/0)": {"VASP_eV": 0.04, "dft_eV": 0.03, "difference_as_percent_of_the_gap": -1.5}, "(0/−1)": {"VASP_eV": 0.11, "dft_eV": 0.1, "difference_as_percent_of_the_gap": -1.8}}, "formation_energy_from_the_elements_in_mid_gap": {"VASP_eV": 1.17, "dft_eV": 1.15, "difference_as_percent": -2.1}, "search_by_charge": {"+1": "It found no state more than 0.05 eV lower.", "0": "It found no state more than 0.05 eV lower.", "−1": "It found no state more than 0.05 eV lower."}}, "g0w0": {"method": "Our DFT code ran G₀W₀ from r²SCAN, without spin–orbit coupling, on the host's own cell, with a k-mesh of 7×7×3, and on the defect's closed shells, with the supercell's 50 sites and one k-point. A closed shell's quasiparticle gives the level with the atoms held, and our own code corrects that for the cell's size, taking its charge as a point. VASP's energy of the relaxation that follows is added where an electron leaves, and subtracted where one arrives. A level that takes several electrons at once is the mean of its steps. These levels weren't converged in the cell's size or checked against measurements, and a d or f level can depend strongly on the functional from which G₀W₀ starts.", "host's_gap_eV": 0.81, "levels": {"(+1/0)": {"r²SCAN+rVV10's_level_as_percent_of_HSE06's_gap": 5, "G₀W₀'s_level_above_its_valence_band_eV": 0.18, "as_percent_of_its_gap": 23, "steps": [{"from_charge": 1, "to_charge": 0, "G₀W₀'s_level_with_the_atoms_held_eV": 0.37, "r²SCAN+rVV10's_relaxation_energy_eV": 0.25, "change_in_a_larger_supercell_eV": 0.07}]}}}}, "HSE06": {"method": {"name": "HSE06 supercell at one k-point, with the atoms relaxed from where r²SCAN+rVV10 left them after a search in PBEsol, and corrected for its size, with r²SCAN+rVV10's changes of energy in a larger supercell of 95 atoms at four k-points", "program": "Our DFT code, after the semilocal runs in VASP 6.6.1, with our own scripts for the search, the relaxations and the size correction", "known_error": "As it's run here, against 45 measured levels of 3d metals on a site (19 in Si or Ge), this method was 0.18 eV off on average, or 16% of the gap (101% at worst), where guessing mid-gap is 24% off. Any that it didn't find in the gap (7) count as at its edge. That missed our pass mark, since it often mistook the change from one guest to another. As it's run here, 30 levels of 3d metals were 0.18 eV from measured ones on average, or 21% of their mean depth. Any that it didn't find in the gap (5) count as at its edge. For impurities of all sorts it missed our pass mark in Ge, since it lacked over a fifth of the levels and it often mistook the change from one guest to another: 30 levels were 24% of the gap off on average, and mostly too high. The tests of the method as it's run here weren't blind: the calculation, and our rules for which values count, were refined after results on those cases had been seen, though nothing was fitted to them."}, "values": {"host_band_gap_eV": 0.86, "stable_charges": [0, -1, -2], "further_charges_may_be_stable": true, "transition_levels": [{"charges": "0/-1", "above_valence_band_eV": null, "below_conduction_band_eV": null}, {"charges": "-1/-2", "above_valence_band_eV": 0.82, "below_conduction_band_eV": 0.04}]}}, "DD-RSH-CAM": {"method": {"name": "DD-RSH-CAM supercell at one k-point, with the atoms relaxed from where r²SCAN+rVV10 left them after a search in PBEsol, and also from where the other hybrid did, and corrected for its size, with r²SCAN+rVV10's changes of energy in a larger supercell of 95 atoms at four k-points", "program": "Our DFT code, after the semilocal runs in VASP 6.6.1, with our own scripts for the search, the relaxations and the size correction", "known_error": "As it's run here, against 42 measured levels of 3d metals on a site (19 in Si or Ge), this method was 0.23 eV off on average, or 19% of the gap (89% at worst), where guessing mid-gap is 24% off. Any that it didn't find in the gap (7) count as at its edge. That missed our pass mark, since it often mistook the change from one guest to another. It gave no value for 3 more. As it's run here, 27 levels of 3d metals were 0.44 eV from measured ones on average, or 51% of their mean depth. We count that as a miss. Any that it didn't find in the gap (7) count as at its edge. It gave no value for 3 more, which may be the harder ones. For impurities of all sorts it missed our pass mark in Ge, since it lacked over a fifth of the levels and it often mistook the change from one guest to another: 30 levels were 23% of the gap off on average, and mostly too high. The tests of the method as it's run here weren't blind: the calculation, and our rules for which values count, were refined after results on those cases had been seen, though nothing was fitted to them."}, "values": {"host_band_gap_eV": 0.7, "stable_charges": [0, -1], "further_charges_may_be_stable": true, "transition_levels": [{"charges": "0/-1", "above_valence_band_eV": null, "below_conduction_band_eV": null}]}}}, "agreement": "The functionals r²SCAN+rVV10, HSE06 and DD-RSH-CAM agree that this defect can turn negative (an acceptor level), but not on whether it can also turn positive (a donor level): in r²SCAN+rVV10 it is stable at a charge of +1, 0 and −1; in HSE06 at 0, −1 and −2; in DD-RSH-CAM at 0 and −1. A level counts here however deep it is, and needn't dope the crystal. Further charges may be stable in HSE06 and DD-RSH-CAM. No level has a value in two of them. Levels that aren't settled in HSE06 and DD-RSH-CAM are left out of this comparison, and may differ more. These results aren't independent: the hybrids start from r²SCAN+rVV10's structures and spins, or from each other's, and try no other charge, and r²SCAN+rVV10 takes HSE06's band edges.", "formation_energy_from_the_elements_in_mid_gap": {"about": "The guest comes from its element at 0 K, and any atom that it replaces returns to its own, so no compound limits their chemical potentials. The Fermi level is in the middle of HSE06's gap, and each method has its own lowest charge there. The elements have r²SCAN's structures and magnetic orders in each method, but for weak moments and moves worth under 0.05 eV, and any change that r²SCAN found in a larger supercell is added in each. Unless it's noted otherwise, the r²SCAN and rev-vdW-DF2 values are VASP's, shifted by our DFT code's difference from it on single points in r²SCAN. The HSE06 value comes from the same code and supercells as its levels, with no dispersion forces. The rev-vdW-DF2 value comes from single points in VASP on r²SCAN's structures and spins, at each charge within 0.5 eV of the lowest in r²SCAN. HSE06's and rev-vdW-DF2's formation energies haven't been checked against measurements.", "r²SCAN+rVV10": {"program": "VASP, shifted towards our DFT code", "charge": -1, "energy_eV": 1.15}, "HSE06": {"no_value": "It isn't settled in this method."}, "rev-vdW-DF2": {"program": "VASP, shifted towards our DFT code", "charge": -1, "energy_eV": 1.5}, "agreement": {"on_the_sign": "they agree", "spread_eV": 0.35, "spread_as_percent_of_the_mean_size": 26}}, "explaining_quantities": {"about": "These are for the first supercell, and the charges that came out stable, except those whose energy is only an estimate. Each functional relaxes from the last one's structure, and stops once it's predicted to gain under 8 meV more (16 in r²SCAN, after its first step), so distances may be a few hundredths of an Å off its own minimum, or still the last one's. One k-point can split bonds that should be equal, by as much as 6% for a soft centre in a narrow gap, and so a splitting of that size doesn't show a real distortion. A guest's move off its site may be false too. Orbitals are Kohn–Sham ones at the supercell's one k-point, which misses the band edges, and count from that functional's own valence-band top with no correction for the cell's charge, so they aren't transition levels. The nearest atoms needn't all be bonded.", "host_band_edges_on_r²SCAN+rVV10's_structure_with_the_mean_potentials_aligned": {"r²SCAN+rVV10": {"valence_band_top_eV": 0.0, "conduction_band_bottom_eV": 0.66}, "HSE06": {"valence_band_top_eV": -0.18, "conduction_band_bottom_eV": 0.66}}, "host_static_permittivity_in_r²SCAN_principal_values": [23.5, 102.9, 102.9], "r²SCAN+rVV10": {"moments_and_shares": "within VASP's atomic spheres", "nearest_atoms_of_the_replaced_atom_Å": {"Te": [3.05, 3.08, 3.11, 3.25, 3.27, 3.28]}, "by_charge": {"+1": {"nearest_atoms_Å": {"Te": [2.62, 2.62, 2.66, 2.66, 2.68, 2.83]}, "guest_off_its_site_Å": 0.39, "largest_move_of_a_host_atom_Å": 0.72, "the_cell's_moment_μB": 0, "highest_filled_orbital": {"eV": -0.25, "percent_on_the_guest": 2}, "lowest_empty_orbital": {"eV": 0.11, "percent_on_the_guest": 39}}, "0": {"nearest_atoms_Å": {"Te": [2.62, 2.67, 2.67, 2.75, 2.79, 3.14]}, "guest_off_its_site_Å": 0.28, "largest_move_of_a_host_atom_Å": 0.66, "the_cell's_moment_μB": 1, "moment_on_the_guest_μB": 0.8, "highest_filled_orbital": {"eV": -0.27, "percent_on_the_guest": 2}, "lowest_empty_orbital": {"eV": 0.09, "percent_on_the_guest": 30}}, "-1": {"nearest_atoms_Å": {"Te": [2.73, 2.75, 2.76, 2.88, 2.91, 3.11]}, "guest_off_its_site_Å": 0.19, "largest_move_of_a_host_atom_Å": 0.45, "the_cell's_moment_μB": 2, "moment_on_the_guest_μB": 1.28, "highest_filled_orbital": {"eV": -0.25, "percent_on_the_guest": 3}, "lowest_empty_orbital": {"eV": 0.73, "percent_on_the_guest": 65}}}}, "HSE06": {"moments_and_shares": "Hirshfeld's and Voronoi's, in our DFT code", "nearest_atoms_of_the_replaced_atom_Å": {"Te": [3.05, 3.07, 3.09, 3.25, 3.27, 3.27]}, "by_charge": {"-1": {"nearest_atoms_Å": {"Te": [2.75, 2.76, 2.77, 2.89, 2.93, 3.13]}, "guest_off_its_site_Å": 0.19, "largest_move_of_a_host_atom_Å": 0.43, "the_cell's_moment_μB": 2, "moment_on_the_guest_μB": 1.47, "highest_filled_orbital": {"eV": -0.25, "percent_on_the_guest": 1}, "lowest_empty_orbital": {"eV": 1.37, "percent_on_the_guest": 19}}, "-2": {"nearest_atoms_Å": {"Te": [2.56, 2.56, 2.6, 3.87, 4.04, 4.06]}, "guest_off_its_site_Å": 1.03, "largest_move_of_a_host_atom_Å": 0.14, "the_cell's_moment_μB": 1, "moment_on_the_guest_μB": 0.96, "highest_filled_orbital": {"eV": -0.18, "percent_on_the_guest": 27}, "lowest_empty_orbital": {"eV": 1.47, "percent_on_the_guest": 1}}}}, "DD-RSH-CAM": {"moments_and_shares": "Hirshfeld's and Voronoi's, in our DFT code", "nearest_atoms_of_the_replaced_atom_Å": {"Te": [3.05, 3.08, 3.11, 3.25, 3.27, 3.28]}, "by_charge": {"-1": {"is_settled": false, "nearest_atoms_Å": {"Te": [2.84, 2.85, 2.86, 2.96, 3.02, 3.19]}, "guest_off_its_site_Å": 0.14, "largest_move_of_a_host_atom_Å": 0.32, "the_cell's_moment_μB": 2, "moment_on_the_guest_μB": 1.81, "highest_filled_orbital": {"eV": -0.31, "percent_on_the_guest": 1}, "lowest_empty_orbital": {"eV": 1.26, "percent_on_the_guest": 3}}}}}, "structure": {"host": {"relaxed_in": "r²SCAN+rVV10", "relaxed_by": "our DFT code", "cell": {"a": 4.395, "c": 31.38}, "sites": [["Bi", "6c", 0, 0, 0.3984], ["Te", "3a", 0, 0, 0], ["Te", "6c", 0, 0, 0.2137]], "starting_structure": "a measured one from the Crystallography Open Database"}, "defect_in_r²SCAN+rVV10": {"supercell_vectors_Å": [[-10.987, 3.806, 0.0], [-2.197, 6.344, -10.46], [-2.197, -8.881, -10.46]], "the_16_nearest_atoms_from_the_guest_by_charge_Å": {"+1": [["Te", -1.75, -1.03, 1.65], ["Te", 1.75, -1.03, 1.66], ["Te", -0.01, 2.01, 1.73], ["Te", -1.89, 1.09, -1.52], ["Te", 1.92, 1.13, -1.49], ["Te", 0.01, -2.33, -1.6], ["Bi", -4.34, 0.02, 0.33], ["Bi", 4.35, 0.02, 0.34], ["Bi", -2.22, 3.75, 0.37], ["Bi", 2.2, 3.77, 0.36], ["Bi", -2.15, -3.82, 0.33], ["Bi", 2.19, -3.8, 0.31], ["Bi", 0.01, 2.56, -3.74], ["Bi", -2.18, -1.24, -3.79], ["Bi", 2.22, -1.27, -3.78], ["Te", 0.0, 5.06, -1.67]], "0": [["Te", 1.83, -0.99, 1.59], ["Te", -1.82, 1.13, -1.58], ["Te", 0.06, 2.11, 1.64], ["Te", 0.1, -2.21, -1.64], ["Te", -1.87, -1.12, 1.73], ["Te", 2.23, 1.32, -1.78], ["Bi", -4.27, 0.03, 0.27], ["Bi", -2.09, -3.74, 0.26], ["Bi", -2.14, 3.77, 0.26], ["Bi", 2.25, -3.72, 0.22], ["Bi", 4.41, 0.07, 0.22], ["Bi", 2.26, 3.79, 0.23], ["Bi", -2.08, -1.2, -3.86], ["Bi", 0.08, 2.6, -3.83], ["Bi", 2.31, -1.21, -3.86], ["Te", -4.3, -2.49, -1.8]], "-1": [["Te", -1.9, -1.12, 1.62], ["Te", 0.02, 2.21, 1.63], ["Te", 1.96, -1.09, 1.62], ["Te", 0.06, -2.28, -1.77], ["Te", -1.96, 1.2, -1.78], ["Te", 2.16, 1.29, -1.83], ["Bi", -4.28, 0.03, 0.16], ["Bi", -2.1, -3.73, 0.15], ["Bi", -2.15, 3.76, 0.18], ["Bi", 2.24, -3.71, 0.16], ["Bi", 2.2, 3.77, 0.16], ["Bi", 4.37, 0.04, 0.16], ["Bi", -2.11, -1.21, -3.93], ["Bi", 2.28, -1.21, -3.94], ["Bi", 0.05, 2.6, -3.93], ["Te", -4.33, -2.5, -1.9]]}}}, "notes": {"on all the methods": ["Charges from +1 to −3 were calculated, in a supercell of 50 atoms whose images lie 11.6 Å apart. There, at one mean-value k-point, away from Γ, VASP relaxed 104 defect structures with PBEsol, and then, with r²SCAN+rVV10, the best at each charge that the defect held. A relaxation stops, often at its first step in the second functional, once it is predicted to gain under 4 meV more in the first or 8 meV in the second (16 after its first step), and that gain is counted. One that runs out of steps may have up to 50 meV left. The size correction (after Kumagai and Oba) uses a static permittivity of 23 to 103 by axis. Of the structures in PBEsol, 52 began from random distortions, at charges of +1, 0, −1, −2 and −3. Where PBEsol left other forms near the best there, the lowest few were relaxed in r²SCAN+rVV10 too. Last, seven in PBEsol began from the best structure of a nearby charge. That stage found no clearly lower state that is counted. Since the first supercell's size can decide between close structures, one more of them, at a charge of +1, was relaxed in r²SCAN+rVV10 in a larger one too. No clearly lower state came of that.", "Only the nearest neighbours are listed, so longer bonds may be left out.", "Every value leaves out spin–orbit coupling, which in r²SCAN+rVV10 narrows the host's gap by 0.60 eV (88%).", "The host was relaxed with its symmetry kept. On a coarser k-mesh that both codes took, VASP's gap with the supercell's PAW files differs from our DFT code's in HSE06 by −0.060 eV (−7.1%), and in DD-RSH-CAM by −0.023 eV (−3.4%). The conduction-band bottom is set by our DFT code's gap, so depths below it from VASP's cells would change by as much against VASP's own.", "DD-RSH-CAM's share of exact exchange comes from the electronic permittivity in r²SCAN, and wasn't made self-consistent. Fitted to the screening in the random-phase approximation on r²SCAN's bands, its inverse range is 1.16 Å⁻¹.", "Spin–orbit coupling closes the host's gap in r²SCAN, or nearly does, and may invert its bands, so that gap's change may understate how far the edges move.", "The search can still miss a lower structure. In 91 settled defects of a random sample, twelve further random starting structures at each charge that they held lowered the least energy at some Fermi level by over 0.1 eV in 11, in r²SCAN's first supercell. The median of those falls was 0.4 eV (17% of the gap), and the largest 1.9 eV. Counting unstable charges too, 27 of 424 states fell by over 0.1 eV. This record's values include no such further random structures.", "To scale any error here, 0.1 eV is 12% of this crystal's gap in HSE06. The tests and other runs of ours that the methods' notes cite mostly used earlier builds of the programs."], "on r²SCAN+rVV10": ["Aligned by the mean electrostatic potential, HSE06's valence-band top lies 0.18 eV below r²SCAN+rVV10's, and its conduction-band bottom level with r²SCAN+rVV10's, whose gap is 0.66 eV with the supercell's settings. Unless it is said below, a deep level stays put while those edges move, so its depth changes by that edge's shift.", "With r²SCAN+rVV10, VASP also relaxed the states that are stable or nearly so in a larger supercell, of 95 atoms whose images lie 15.2 Å apart, and corrected them likewise. That changed their energies by −0.37 eV at +1, −0.30 eV at 0, −0.25 eV at −1, −0.15 eV at −2 and −0.06 eV at −3. In that cell they and the perfect crystal were last relaxed with four k-points in place of one, which by itself changed their energies by up to 0.26 eV. The results include those changes, while the structures are the first cell's. Any other charge takes the change of the nearest one that was repeated. Counting from the valence-band top, the first cell alone gave (0/−1) at 0.06 eV; (−1/−2) at 0.80 eV. A still larger cell might move the formation energy by up to as much again, either way.", "At a charge of −1, with two unpaired electrons and 74% of the atoms' spin on one Ni, it has 6 Te at 2.73 to 3.11 Å, where Bi had 6 Te at 3.06 to 3.26 Å. At a charge of 0, with one unpaired electron and 73% of the atoms' spin on one Ni, it has 6 Te at 2.62 to 3.14 Å, where Bi had 6 Te at 3.06 to 3.26 Å, and lies 0.3 Å off the site. At a charge of +1, it has 6 Te at 2.62 to 2.83 Å, where Bi had 6 Te at 3.06 to 3.26 Å, and lies 0.4 Å off the site, and 3 Te atoms have moved 0.6 to 0.7 Å towards the defect's site.", "At a charge of −3 it or the atoms near it can rearrange, but the best such structure that was found misses being stable by 0.19 eV where it comes nearest: it has 3 Te at 2.49 to 2.54 Å and 2 Bi at 2.75 to 2.87 Å, where Bi had 6 Te at 3.06 to 3.26 Å (of which 3 Te are now 4.37 to 4.54 Å away), and lies 1.8 Å off the site.", "Where Ni has a partly filled d or f shell, its levels are less sure, since r²SCAN misplaces such a shell.", "The level (+1/0) lies inside r²SCAN's own valence band, and would leave the gap if it moved with that edge to HSE06's. The level (+1/0) lies so near the valence-band top that the charge +1 may not be stable. The charge 0 is stable by only 0.03 eV, which is within this method's error, so it may not be stable at all.", "The chemical potentials rest on energies at 0 K in r²SCAN+rVV10, by our DFT code, of the elements, the host and any competing phases, each relaxed within its symmetry and searched for lower magnetic states in small cells. Those phases were picked from lists of known and predicted crystals by earlier calculations and learned potentials' estimates, so one may have been missed. Unmeasured cells that seem to be only the host with a little of the guest weren't counted.", "The potentials depend on a compound of which our lists have no measured structure. If it isn't really so stable, the defect would usually cost less."], "on HSE06": ["Our DFT code then relaxed the perfect cell and five of the defect's structures in HSE06, on the same lattice but without dispersion forces. The perfect cell's atoms moved by up to 0.03 Å, which gained 0.03 eV, and the defect's structures were given the same moves beforehand. The valence-band top and the gap of 0.86 eV are HSE06's by our DFT code for the crystal's own cell, whose atoms were relaxed likewise, but on a k-mesh and with its symmetry kept. That widened the gap by 0.02 eV.", "At each structure's end our DFT code searched for a lower electronic state, with the net spin free. The atoms were held in that search, so it can miss a state that is lower only once they have moved. At a charge of +1 it found a state 0.06 eV lower, with a net moment of 0.0 μB, which isn't counted, since a carrier is in a band or a wide orbital there, which gains too much by exchange with itself in so small a cell.", "With r²SCAN+rVV10, VASP also relaxed the states that are stable or nearly so in a larger supercell, of 95 atoms whose images lie 15.2 Å apart, and corrected them likewise. That changed their energies by −0.37 eV at +1, −0.30 eV at 0, −0.25 eV at −1, −0.15 eV at −2 and −0.06 eV at −3. In that cell they and the perfect crystal were last relaxed with four k-points in place of one, which by itself changed their energies by up to 0.26 eV. HSE06 wasn't run in that cell, and its energies at those charges are given the same changes. Any other charge takes the change of the nearest one that was repeated.", "As the Fermi level rises through the gap, the defect's charge goes from 0 to −1, then −2. (0/−1) isn't settled: at a charge of 0, a further hole may well be held like the one before it, but this method can't show by how much. (−1/−2) lies 0.82 eV above the valence-band top and 0.04 eV below the conduction-band bottom. It isn't known whether the defect can turn positive.", "Counting from the valence-band top, the study from r²SCAN+rVV10's energies, in HSE06's gap of 0.84 eV on r²SCAN's structure, has (+1/0) at 0.04 eV; (0/−1) at 0.11 eV.", "At a charge of −1, with two unpaired electrons and 73% of the atoms' spin on one Ni, it has 6 Te at 2.75 to 3.13 Å, where Bi had 6 Te at 3.05 to 3.25 Å. At a charge of −2, with one unpaired electron and 94% of the atoms' spin on one Ni, it has 3 Te at 2.56 to 2.60 Å, where Bi had 6 Te at 3.05 to 3.25 Å (of which 3 Te are now 3.87 to 4.06 Å away), and lies 1.0 Å off the site.", "At a charge of −3 it can rearrange, but the best such structure that was found misses being stable by 0.77 eV where it comes nearest: it has 3 Te at 2.49 to 2.54 Å and 2 Bi at 2.74 to 2.87 Å, where Bi had 6 Te at 3.05 to 3.25 Å (of which 3 Te are now 4.41 to 4.58 Å away), and lies 1.8 Å off the site.", "The defect's own relaxation in HSE06 gained 0.02 eV at +1, 0.04 eV at 0, 0.02 eV at −1, 0.12 eV at −2 and 0.03 eV at −3.", "Where Ni has a partly filled d or f shell, its levels are less sure, since its starting structures and spins come from semilocal functionals, and a hybrid too can misplace such a shell. That near the conduction-band bottom, and at so high a charge, (−1/−2) may not lie in the gap at all, given the error of the correction for the cell's size.", "These further numbers aren't settled. By HSE06's own states, at +1, 0, −1, −2 and −3, (0/−1) lies 0.14 eV inside the valence band."], "on DD-RSH-CAM": ["Our DFT code then relaxed the perfect cell and seven of the defect's structures in DD-RSH-CAM, on the same lattice but without dispersion forces. The perfect cell's atoms hardly moved. The valence-band top and the gap of 0.70 eV are DD-RSH-CAM's by our DFT code for the crystal's own cell, whose atoms were relaxed likewise, but on a k-mesh and with its symmetry kept. That hardly changed the gap. DD-RSH-CAM's share of exact exchange falls from 100% at short range to 4% at long range, which is the inverse of the crystal's electronic permittivity, and is half way between at 0.4 Å.", "At each structure's end our DFT code searched for a lower electronic state, with the net spin free. The atoms were held in that search, so it can miss a state that is lower only once they have moved. At a charge of −3 it found a state 0.87 eV lower, with a net moment of 0.0 μB, which isn't counted, since a carrier is in a band or a wide orbital there, which gains too much by exchange with itself in so small a cell.", "At a charge of +1 the defect was also relaxed from the structure and spin that it has in HSE06, which gave no clearly lower state that it holds tightly. At a charge of 0 the defect was also relaxed from the structure and spin that it has in HSE06, which gave no clearly lower state that it holds tightly.", "With r²SCAN+rVV10, VASP also relaxed the states that are stable or nearly so in a larger supercell, of 95 atoms whose images lie 15.2 Å apart, and corrected them likewise. That changed their energies by −0.37 eV at +1, −0.30 eV at 0, −0.25 eV at −1, −0.15 eV at −2 and −0.06 eV at −3. In that cell they and the perfect crystal were last relaxed with four k-points in place of one, which by itself changed their energies by up to 0.26 eV. DD-RSH-CAM wasn't run in that cell, and its energies at those charges are given the same changes. Any other charge takes the change of the nearest one that was repeated.", "As the Fermi level rises through the gap, the defect's charge goes from 0 to −1. (0/−1) isn't settled: at a charge of 0, a further hole may well be held like the one before it, but this method can't show by how much. It isn't known whether the defect can turn positive.", "Counting from the valence-band top, the study from r²SCAN+rVV10's energies, in HSE06's gap of 0.8 eV, has (+1/0) at 0.04 eV; (0/−1) at 0.11 eV. That puts (+1/0) 0.80 eV and (0/−1) 0.73 eV below HSE06's conduction-band bottom.", "At a charge of −1, with two unpaired electrons and 91% of the atoms' spin on one Ni, it has 6 Te at 2.84 to 3.19 Å, where Bi had 6 Te at 3.06 to 3.26 Å.", "In DD-RSH-CAM some of the charge is in a band at a charge of +1 and 0, so those are left out.", "The defect's own relaxation in DD-RSH-CAM gained 0.11 eV at −1, 0.23 eV at −2 and 0.17 eV at −3.", "Where Ni has a partly filled d or f shell, its levels are less sure, since its starting structures and spins come from semilocal functionals, and a hybrid too can misplace such a shell.", "These further numbers aren't settled. A state at a charge of 0 isn't counted, since some of the charge is in a band. If it is counted, then by DD-RSH-CAM's own states, at +1, 0, −1, −2 and −3, (0/−1) lies 0.17 eV inside the valence band. The energy of so spread a hole depends on the cell. At its one k-point, the perfect crystal's highest filled level lies 0.32 eV below the valence-band top, and the hole gains up to 0.07 eV by exchange with itself."]}, "run_times": ["HSE06 single point, with a search for lower states, in our DFT code (50 atoms): 492 s on 8 vCPUs (Intel Xeon).", "HSE06 relaxation, with a search for lower states, in our DFT code, 6 runs (50 atoms): 384 to 4,484 s each on 8 vCPUs (AMD EPYC, Intel Xeon).", "HSE06 band edges of the host in our DFT code, 2 runs (5 atoms): 12 to 23 s each on 16 vCPUs (AMD EPYC, Intel Xeon).", "HSE06 relaxation of the host's own cell in our DFT code (5 atoms): 56 s on 8 vCPUs (Intel Xeon).", "DD-RSH-CAM single point, with a search for lower states, in our DFT code (50 atoms): 579 s on 8 vCPUs (Intel Xeon).", "DD-RSH-CAM relaxation, with a search for lower states, in our DFT code, 8 runs (50 atoms): 266 to 11,681 s each on 8 vCPUs (AMD EPYC, Intel Xeon).", "DD-RSH-CAM band edges of the host in our DFT code (5 atoms): 26 s on 16 vCPUs (Intel Xeon).", "DD-RSH-CAM relaxation of the host's own cell in our DFT code (5 atoms): 15 s on 8 vCPUs (AMD EPYC).", "HSE06 single point of a reference in our DFT code, 2 runs (1 to 2 atoms): 48 to 94 s each on 8 vCPUs (AMD EPYC, Intel Xeon).", "r²SCAN+rVV10 single point, with a search for lower states, in our DFT code, 4 runs (50 atoms): 104 to 287 s each on 8 vCPUs (AMD EPYC, Intel Xeon).", "r²SCAN+rVV10 single point of a reference in our DFT code, 2 runs (1 to 2 atoms): 5 to 7 s each on 8 vCPUs (AMD EPYC, Intel Xeon).", "G₀W₀ of the host in our DFT code (5 atoms): 39 s on 16 vCPUs (AMD EPYC).", "G₀W₀ of a doped supercell in our DFT code (50 atoms): 166 s on 16 vCPUs (AMD EPYC)."]}